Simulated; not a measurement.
{"material": "amorphous HfAl₂O₅", "defect": "Ce in place of Hf", "method": "These results are calculated by density functional theory, in the hybrid HSE06 unless a key names another functional. The film is modelled by 6 periodic cells, with no surface, which were chosen from 8 for a low energy and a wide gap. First the learned potential PET-MAD-S 1.6 quenched them from the melt at about 70 K/ps, with springs to keep hot anions from pairing. r²SCAN then aged each by keeping whichever of over 100 local disturbances lowered it, and r²SCAN+rVV10 relaxed it to zero stress. Plain r²SCAN then relaxed its atoms once more. Each site is a random Hf atom of a cell. The film only relaxes about the defect, and isn't melted or annealed with it, so an impurity that was there during growth may be bonded otherwise. Our plane-wave PAW DFT code relaxed each charge at fixed volume and spin, first in r²SCAN (500 eV) from distorted starts and from the neighbouring charges' structures, and then in HSE06 (450 eV) from the best of those, at the k-point (¼, ¼, ¼), with Γ too for the band edges. Spin–orbit coupling and zero-point motion are left out. Charged cells have Kumagai and Oba's correction, and vertical levels that of Gake et al., both in our own code, with the film's dielectric constants from perturbation theory in r²SCAN, at Γ in one to three of its cells.", "known_error": "In our tests, mostly on vacancies, H and main-group guests in oxides and nitrides, a site's thermodynamic level in HSE06 moved by 0.05 eV in VASP at the same structures (root mean square), by 0.2 in a cell four times as large, and by 0.2 with 60% more starts, which moved a mean of six sites by 0.1. Most hardly moved, and a few by 1 eV or more. Those starts moved HSE06's vertical levels by 0.4 eV, and formation energies in both HSE06 and r²SCAN by 0.2, apart from two sites in Si₃N₄. Where we compared them, HSE06's gaps of such cells lay from about 1.5 eV under measured ones (SiO₂ and AlN) to about 1 over (Nb₂O₅), so whether a level near an edge is in a real film's gap isn't settled.", "check_against_measurements": "In HSE06, eleven vertical levels in amorphous oxides were 0.9 eV from measured absorption, photoemission and detrapping energies (root mean square), which misses our bar of 0.6, though an absorption also has the attraction that these leave out. The error in a change was 1.2 eV, against 2.1 for predicting none. HSE06's thermodynamic levels in two silicate glasses failed against redox potentials in melts: under 80% of pairs were in order, and changes were worse than predicting none. A melt compensates each charge and these cells don't, and the errors follow the defect's charge, by about 1 eV for each unit.", "definitions": "A level is the Fermi level at which two relaxed charges are equal in energy, whatever barrier lies between them. A vertical level keeps the atoms of its first charge, and has no attraction between electron and hole. Each method's edges are its own highest filled and lowest empty levels of the same cell with nothing added. They can be tail states, and they and the film's own traps can lie on the miscoordinated atoms that a fast quench leaves. U is the level at which a charge gains an electron less that at which it loses one. It is given only at sites where every carrier is on or beside the defect, and the spin on the Ce changes in both steps with no bond between anions made or broken, so its mean needn't be the difference of the mean levels. A carrier counts as spread if under about half of it lies in a sphere of 15 atoms' volume. So small a cell can't hold a shallow, hydrogen-like state. A state with no unpaired electron is spin-restricted. Each method has its own state of each charge, which is the lowest that it found, except that one with a spread carrier has to be 0.7 eV lower to count, and one with a carrier trapped elsewhere 0.5 eV. Charges that weren't tried can be lower, as the film itself can trap further carriers. A bond is any contact within 0.45 Å of the covalent radii's sum that no third atom bridges at over 80°. Formation energies have the Fermi level at the method's own valence edge, and exchange atoms with fcc Ce and hcp Hf. They leave out what the glass itself gained, where undoing the defect shows a gain. If the Ce held all the change, its formal valence would be the charge plus 4. An atom's spin or share is that in its Voronoi cell.", "charges_tried": ["+1", "0", "−1"], "site": "3 of 6", "place_angstrom": [8.48, 0.85, 2.29], "bonds_of_the_Hf_that_was_there_in_r2scan": "O at 2.04, O at 2.04, O at 2.05, O at 2.17, O at 2.17, O at 2.44 Å", "the_host_cells_atoms_by_number_of_bonds_in_r2scan": {"Al": {"4": 9, "5": 15, "6": 4}, "Hf": {"6": 4, "7": 8, "8": 2}, "O": {"2": 1, "3": 47, "4": 22}}, "structure_before_relaxing_made_from_the_r2scan_host": {"lattice_angstrom": [[10.481, 0.263, -0.038], [0.264, 10.59, -0.136], [-0.039, -0.135, 10.837]], "positions_angstrom": {"Al1": [2.54, 3.18, 4.39], "Al2": [7.61, 3.88, 3.61], "Al3": [4.09, 4.8, 6.17], "Al4": [2.14, 8.14, 10.09], "Al5": [4.67, 5.15, 3.28], "Al6": [9.76, 1.92, 10.57], "Al7": [1.59, 0.49, 8.94], "Al8": [3.72, 10.26, 3.5], "Al9": [9.7, 6.68, 6.04], "Al10": [6.31, 9.16, 2.06], "Al11": [3.95, 3.42, 10.56], "Al12": [9.69, 4.06, 1.84], "Al13": [10.24, 7.91, 8.89], "Al14": [7.59, 6.3, 1.47], "Al15": [4.96, 1.39, 8.42], "Al16": [0.6, 8.87, 3.81], "Al17": [2.54, 2.82, 7.79], "Al18": [7.03, 5.8, 5.54], "Al19": [2.71, 5.88, 8.88], "Al20": [3.35, 7.82, 2.44], "Al21": [9.65, 8.5, 0.91], "Al22": [8.26, 8.24, 3.76], "Al23": [1.1, 8.61, 6.72], "Al24": [0.82, 0.79, 4.53], "Al25": [1.73, 5.48, 1.15], "Al26": [1.81, 6.0, 4.28], "Al27": [3.59, 10.35, 6.35], "Al28": [10.05, 3.88, 5.13], "Hf29": [7.59, 8.49, 7.12], "Hf30": [4.67, 6.72, 10.85], "Hf31": [1.92, 1.95, 1.38], "Hf32": [9.55, 1.03, 7.12], "Hf33": [7.17, 3.52, 10.49], "Hf34": [4.58, 7.74, 7.24], "Hf35": [7.5, 0.05, 9.79], "Hf36": [7.74, 6.49, 9.3], "Hf37": [5.11, 1.92, 2.23], "Hf38": [4.42, 10.18, 0.06], "Hf39": [10.28, 4.29, 8.42], "Hf40": [7.05, 3.12, 7.06], "Hf41": [6.4, 0.3, 5.38], "O42": [5.92, 7.19, 5.9], "O43": [7.96, 4.56, 1.71], "O44": [9.86, 8.2, 7.03], "O45": [2.31, 8.97, 3.36], "O46": [3.54, 5.99, 7.27], "O47": [9.78, 6.16, 9.02], "O48": [5.51, 3.45, 0.78], "O49": [1.46, 7.47, 8.39], "O50": [1.8, 4.37, 8.51], "O51": [10.19, 2.38, 1.48], "O52": [0.83, 7.2, 5.14], "O53": [5.82, 8.59, 0.39], "O54": [3.98, 3.45, 3.28], "O55": [5.61, 10.54, 9.31], "O56": [8.08, 6.46, 7.06], "O57": [5.83, 0.27, 1.38], "O58": [9.23, 0.88, 9.25], "O59": [10.29, 5.06, 6.48], "O60": [0.83, 10.07, 7.77], "O61": [8.57, 6.69, 4.64], "O62": [2.51, 3.87, 0.84], "O63": [0.13, 5.12, 1.5], "O64": [9.0, 2.91, 7.6], "O65": [8.76, 10.03, 0.68], "O66": [7.3, 4.57, 8.74], "O67": [1.02, 1.2, 10.51], "O68": [7.99, 1.82, 0.42], "O69": [9.35, 3.62, 10.21], "O70": [10.23, 0.31, 3.19], "O71": [5.78, 4.56, 6.37], "O72": [2.15, 6.3, 10.61], "O73": [7.14, 7.6, 2.54], "O74": [0.38, 8.28, 10.57], "O75": [5.58, 1.7, 6.75], "O76": [7.02, 2.29, 3.01], "O77": [7.91, 10.47, 7.52], "O78": [7.94, 1.5, 5.73], "O79": [4.77, 8.89, 3.0], "O80": [2.9, 8.75, 6.54], "O81": [3.98, 2.82, 8.86], "O82": [4.47, 6.33, 1.99], "O83": [0.94, 2.09, 8.15], "O84": [2.09, 6.49, 2.61], "O85": [7.81, 9.14, 5.25], "O86": [3.59, 5.64, 4.64], "O87": [0.47, 9.8, 5.34], "O88": [3.74, 1.65, 11.16], "O89": [6.23, 7.64, 8.49], "O90": [0.09, 1.95, 5.62], "O91": [8.02, 4.15, 5.43], "O92": [2.73, 9.84, 9.73], "O93": [4.16, 5.06, 9.86], "O94": [9.83, 8.37, 2.75], "O95": [8.5, 8.55, 9.11], "O96": [3.12, 0.86, 7.83], "O97": [5.28, 9.72, 6.41], "O98": [4.96, 0.77, 4.01], "O99": [6.61, 2.11, 9.07], "O100": [3.21, 0.46, 2.07], "O101": [6.57, 5.88, 0.04], "O102": [3.09, 3.32, 6.12], "O103": [1.64, 2.03, 3.42], "O104": [3.3, 8.44, 0.77], "O105": [1.22, 4.37, 4.44], "O106": [2.6, 0.41, 5.05], "O107": [7.59, 10.04, 3.11], "O108": [8.67, 7.14, 0.4], "O109": [3.78, 7.56, 9.22], "O110": [6.33, 5.11, 3.8], "O111": [9.38, 3.67, 3.52], "Ce112": [8.48, 0.85, 2.29]}}, "gap_in_hse06_ev": 5.73, "gap_in_r2scan_ev": 4.53, "levels": [{"charges": "+1/0", "above_valence_edge_in_hse06_ev": 0.35, "below_conduction_edge_in_hse06_ev": 5.38, "above_valence_edge_in_r2scan_ev": -0.35, "notes_on_hse06": ["Here the spin changes on the atoms beside the Ce, and hardly on the Ce itself."]}, {"charges": "0/−1", "above_valence_edge_in_hse06_ev": 2.41, "below_conduction_edge_in_hse06_ev": 3.32, "above_valence_edge_in_r2scan_ev": 2.06}], "vertical_levels": [{"from_charge": "+1", "to_charge": "0", "above_valence_edge_in_hse06_ev": 2.18, "below_conduction_edge_in_hse06_ev": 3.55}, {"from_charge": "0", "to_charge": "−1", "above_valence_edge_in_hse06_ev": 3.78, "below_conduction_edge_in_hse06_ev": 1.95}, {"from_charge": "−1", "to_charge": "0", "above_valence_edge_in_hse06_ev": 1.12, "below_conduction_edge_in_hse06_ev": 4.61}], "states_in_hse06": [{"charge": "+1", "unpaired_electrons": 1, "carriers": "on or beside the defect", "lowest_of_the_charges_tried_at_fermi_levels": "below 0.35 eV", "formation_energy_in_r2scan_ev": 0.46, "correction_included_in_hse06_ev": 0.11, "bonds_of_the_added_Ce": "O at 2.11, O at 2.23, O at 2.26, O at 2.30, O at 2.36, O at 2.42, O at 2.87, O at 2.97 Å", "atoms_with_most_spin": [{"atom": "O107", "spin": 0.62, "from_the_added_atom_angstrom": 2.4, "bonds": "Al at 1.91, Hf at 2.29, Ce at 2.36 Å"}, {"atom": "O85", "spin": 0.27, "from_the_added_atom_angstrom": 3.8, "bonds": "Al at 1.79, Hf at 2.09, Hf at 2.22 Å"}], "other_minima": [{"uncorrected_energy_over_this_in_hse06_ev": -0.49, "unpaired_electrons": 1, "carriers": "some trapped elsewhere in the film"}, {"uncorrected_energy_over_this_in_hse06_ev": -0.1, "unpaired_electrons": 1, "carriers": "some trapped elsewhere in the film"}], "unpaired_electrons_tried_in_either_method": [1], "starts": {"HSE06": 4, "r²SCAN": 14}, "largest_force_ev_per_angstrom": 0.035, "relaxed_positions_of_atoms_that_moved_over_0.15_angstrom": {"Al22": [8.35, 8.06, 3.75], "O70": [10.4, 0.3, 3.18], "O76": [6.89, 2.41, 3.06], "O85": [7.9, 9.18, 5.07], "O107": [7.34, 10.1, 3.29], "Ce112": [8.58, 1.0, 2.39]}}, {"charge": "0", "unpaired_electrons": 0, "lowest_of_the_charges_tried_at_fermi_levels": "above 0.35 eV and below 2.41 eV", "formation_energy_in_r2scan_ev": 0.11, "bonds_of_the_added_Ce": "O at 2.16, O at 2.16, O at 2.22, O at 2.31, O at 2.32, O at 2.51, O at 2.97, O at 2.97 Å", "unpaired_electrons_tried_in_either_method": [0], "starts": {"HSE06": 1, "r²SCAN": 8}, "largest_force_ev_per_angstrom": 0.01, "relaxed_positions_of_atoms_that_moved_over_0.15_angstrom": {"O70": [10.47, 0.29, 3.17], "O76": [6.88, 2.4, 3.06], "Ce112": [8.54, 0.91, 2.42]}}, {"charge": "−1", "unpaired_electrons": 1, "carriers": "on or beside the defect", "lowest_of_the_charges_tried_at_fermi_levels": "above 2.41 eV", "formation_energy_in_r2scan_ev": 2.17, "correction_included_in_hse06_ev": 0.14, "bonds_of_the_added_Ce": "O at 2.30, O at 2.32, O at 2.37, O at 2.42, O at 2.43, O at 2.57, O at 2.90, O at 3.08 Å", "atoms_with_most_spin": [{"atom": "Ce112", "spin": 0.99}], "unpaired_electrons_tried_in_either_method": [1], "starts": {"HSE06": 1, "r²SCAN": 8}, "largest_force_ev_per_angstrom": 0.042, "relaxed_positions_of_atoms_that_moved_over_0.15_angstrom": {"Al1": [2.57, 3.33, 4.38], "Al16": [0.68, 8.99, 3.73], "Al24": [0.97, 0.84, 4.55], "O45": [2.42, 8.82, 3.48], "O51": [10.28, 2.56, 1.41], "O63": [0.09, 5.24, 1.59], "O65": [8.61, 9.97, 0.62], "O70": [10.74, 0.32, 3.08], "O76": [6.8, 2.48, 3.11], "O94": [9.81, 8.54, 2.74], "O103": [1.76, 2.11, 3.47], "O107": [7.44, 9.97, 3.25], "Ce112": [8.59, 0.96, 2.51]}}]}